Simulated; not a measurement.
{"formula": "Lu2CAt2", "space_group": "P-3m1", "property": "band gap", "method": {"name": "HSE06, without phonons or spin–orbit coupling, but for the values that name the coupling", "program": "dft", "known_error": "We have no test against measurement on compounds of Po or At, and in our tests on 56 of Tl, Pb or Bi, HSE06 without spin–orbit coupling missed the measured gap by 0.5 eV on average, and was usually too wide."}, "notes": ["The change that spin–orbit coupling makes to the gap is from HSE06 made self-consistent with it.", "In our tests on 16 gaps under 4 eV, HSE06 with the coupling was 0.2 eV narrower than measured on average, and it can be 1 eV narrower in an ionic crystal.", "The remaining notes are on the crystal's structure and ground state.", "Nearly all the compounds of At from which the hull is built are copies of like elements' compounds, so a missing competing phase is likelier than usual.", "Spin–orbit coupling, left out unless a result names it, is strong in At. In our r²SCAN tests it raised four astatides' formation energies by 0.2 eV per At atom, lowered KAtF₄'s by as much, and narrowed the astatides' gaps by up to 0.9 eV."], "caution": "Some of these results are doubtful; see the notes after them.", "structure": {"cell": {"a": 3.813, "c": 10.541}, "sites": [["Lu", "2d", "1/3", "2/3", 0.1176], ["C", "1a", 0, 0, 0], ["At", "2d", "1/3", "2/3", 0.6722]], "relaxed_in": "r²SCAN+rVV10", "starting_structure": "a guess, made by putting other elements into another crystal's structure, with its cell estimated from like compounds, by learned potentials and a fit to DFT's volumes"}, "values": {"band_gap_eV": 0.6, "gap_type": "indirect", "valence_top_at": "Γ", "conduction_bottom_at": "M", "least_direct_gap_eV": 1.74, "least_direct_gap_at": "L", "band_gap_with_spin_orbit_eV": 0.0}, "ground_state": {"method": "r²SCAN+rVV10", "program": "dft", "energy_above_hull_meV_per_atom": 0, "band_gap_eV": 0.24, "band_gap_with_spin_orbit_eV": 0.0, "magnetic_order": "none"}, "notes_on_the_results": {"notes": ["With the coupling, any gap is under 0.05 eV.", "The remaining notes are on the crystal's structure and ground state.", "Spin–orbit coupling takes the ground state's density of states at the Fermi level from 0.00 to 0.15 per eV per atom."]}, "run_times": {"this_property": ["HSE06 single point with band energies (5 atoms, 144 k-points, bands at 3 k-points): 54 s on 16 vCPUs (Intel Xeon).", "HSE06+SOC single point with band energies (5 atoms, 144 k-points, bands at 1 k-point): 5.5 min on 16 vCPUs (Intel Xeon).", "Together these used 1.7 vCPU-hours."]}}